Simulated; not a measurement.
{"formula": "Sc3GaO6", "space_group": "Cmc2_1", "property": "Raman spectrum", "method": {"name": "harmonic modes at Γ, from force constants, Born charges and Raman tensors by perturbation theory in r²SCAN, with Placzek's formula for a powder's areas at 532 nm and 300 K, off resonance", "program": "The DFT code, with our own scripts for the modes, their symmetries and their areas", "known_error": "In our tests on 40 insulators, half of 110 measured Raman lines were met within 1.4%, and nine in ten within 7%; the line of largest area was the one that is measured strongest in 8 of 10 crystals (whose spectra we took from memory), and no efficiency was set against a measured one."}, "notes": ["Strongest means of largest area. Widths aren't calculated, and a narrow line may stand taller.", "Only a few kinds of bond are examined in naming a mode's motion, so it may also stretch others.", "Stability away from Γ wasn't calculated.", "The remaining notes are on the crystal's structure and ground state.", "The gap in r²SCAN is typically 20 to 30% too narrow, by our tests."], "caution": "Some of these results are doubtful; see the notes after them.", "values": {"lines_allowed_by_symmetry": 57, "strongest_line_cm-1": 463, "strongest_line_percent_of_area": 9, "strongest_line_efficiency_1e-9_per_cm_per_sr": 44, "total_efficiency_1e-9_per_cm_per_sr": 470, "lines": [{"frequency_cm-1": 108, "symmetry": "A2", "area_percent_of_strongest": "<1", "kinetic_energy_and_motion": "Ga 55%, Sc 27%, O 17%"}, {"frequency_cm-1": 141, "symmetry": "A1", "area_percent_of_strongest": 34, "kinetic_energy_and_motion": "Ga 64%, O 23%; shifts GaO₄ groups"}, {"frequency_cm-1": 157, "symmetry": "B1", "area_percent_of_strongest": 6, "kinetic_energy_and_motion": "Sc 64%, O 21%, Ga 15%"}, {"frequency_cm-1": 173, "symmetry": "A2", "area_percent_of_strongest": 42, "kinetic_energy_and_motion": "Sc 59%, O 36%"}, {"frequency_cm-1": 177, "symmetry": "A1", "area_percent_of_strongest": 62, "kinetic_energy_and_motion": "O 62%, Sc 26%"}, {"frequency_cm-1": 180, "symmetry": "B2", "area_percent_of_strongest": 4, "kinetic_energy_and_motion": "Ga 56%, Sc 23%, O 21%; shifts GaO₄ groups"}, {"frequency_cm-1": 184, "symmetry": "B1", "area_percent_of_strongest": 4, "kinetic_energy_and_motion": "Sc 63%, Ga 19%, O 18%"}, {"frequency_cm-1": 187, "symmetry": "A2", "area_percent_of_strongest": 12, "kinetic_energy_and_motion": "O 57%, Sc 32%"}, {"frequency_cm-1": 207, "symmetry": "B2", "area_percent_of_strongest": 11, "kinetic_energy_and_motion": "Sc 58%, Ga 28%"}, {"frequency_cm-1": 218, "symmetry": "A1", "area_percent_of_strongest": 65, "kinetic_energy_and_motion": "Sc 79%"}, {"frequency_cm-1": 220, "symmetry": "A2", "area_percent_of_strongest": 12, "kinetic_energy_and_motion": "Sc 86%"}, {"frequency_cm-1": 221, "symmetry": "B1", "area_percent_of_strongest": 11, "kinetic_energy_and_motion": "Sc 61%, Ga 20%, O 19%"}, {"frequency_cm-1": 222, "symmetry": "B2", "area_percent_of_strongest": 15, "kinetic_energy_and_motion": "Sc 56%, Ga 33%"}, {"frequency_cm-1": 231, "symmetry": "A1", "area_percent_of_strongest": 11, "kinetic_energy_and_motion": "Sc 79%, O 20%"}, {"frequency_cm-1": 253, "symmetry": "A2", "area_percent_of_strongest": "<1", "kinetic_energy_and_motion": "Sc 77%, O 21%"}, {"frequency_cm-1": 257, "symmetry": "B2", "area_percent_of_strongest": 4, "kinetic_energy_and_motion": "Sc 84%"}, {"frequency_cm-1": 259, "symmetry": "B1", "area_percent_of_strongest": 12, "kinetic_energy_and_motion": "O 83%, Sc 16%; stretches Sc–O"}, {"frequency_cm-1": 265, "symmetry": "A1", "area_percent_of_strongest": 18, "kinetic_energy_and_motion": "O 54%, Ga 27%, Sc 20%"}, {"frequency_cm-1": 293, "symmetry": "A2", "area_percent_of_strongest": 17, "kinetic_energy_and_motion": "Sc 56%, O 43%"}, {"frequency_cm-1": 306, "symmetry": "A1", "area_percent_of_strongest": 8, "kinetic_energy_and_motion": "O 74%, Sc 23%"}, {"frequency_cm-1": 308, "symmetry": "B2", "area_percent_of_strongest": 2, "kinetic_energy_and_motion": "Sc 67%, O 30%"}, {"frequency_cm-1": 315, "symmetry": "B1", "area_percent_of_strongest": 3, "kinetic_energy_and_motion": "O 80%, Sc 16%; stretches Sc–O"}, {"frequency_cm-1": 330, "symmetry": "A1", "area_percent_of_strongest": 15, "kinetic_energy_and_motion": "Sc 72%, O 19%"}, {"frequency_cm-1": 337, "symmetry": "B2", "area_percent_of_strongest": 9, "kinetic_energy_and_motion": "O 60%, Sc 39%; stretches Sc–O"}, {"frequency_cm-1": 347, "symmetry": "A2", "area_percent_of_strongest": 14, "kinetic_energy_and_motion": "O 78%, Sc 21%; turns GaO₄ groups"}, {"frequency_cm-1": 350, "symmetry": "B1", "area_percent_of_strongest": 6, "kinetic_energy_and_motion": "O 75%, Sc 18%; stretches Sc–O"}, {"frequency_cm-1": 371, "symmetry": "B1", "area_percent_of_strongest": 65, "kinetic_energy_and_motion": "O 91%"}, {"frequency_cm-1": 372, "symmetry": "A1", "area_percent_of_strongest": 60, "kinetic_energy_and_motion": "O 64%, Sc 29%; stretches Sc–O"}, {"frequency_cm-1": 385, "symmetry": "B2", "area_percent_of_strongest": 39, "kinetic_energy_and_motion": "O 74%, Sc 23%; bends GaO₄ groups"}, {"frequency_cm-1": 385, "symmetry": "A2", "area_percent_of_strongest": 25, "kinetic_energy_and_motion": "O 86%; stretches Sc–O"}, {"frequency_cm-1": 394, "symmetry": "A1", "area_percent_of_strongest": 15, "kinetic_energy_and_motion": "O 57%, Sc 40%; stretches Sc–O"}, {"frequency_cm-1": 399, "symmetry": "B1", "area_percent_of_strongest": 10, "kinetic_energy_and_motion": "Sc 79%, O 21%"}, {"frequency_cm-1": 401, "symmetry": "A2", "area_percent_of_strongest": 6, "kinetic_energy_and_motion": "O 82%; stretches Sc–O"}, {"frequency_cm-1": 409, "symmetry": "B2", "area_percent_of_strongest": 22, "kinetic_energy_and_motion": "Sc 55%, O 41%; stretches Sc–O"}, {"frequency_cm-1": 412, "symmetry": "A1", "area_percent_of_strongest": 22, "kinetic_energy_and_motion": "O 81%; bends GaO₄ groups"}, {"frequency_cm-1": 418, "symmetry": "A2", "area_percent_of_strongest": 4, "kinetic_energy_and_motion": "O 95%; stretches Sc–O"}, {"frequency_cm-1": 430, "symmetry": "B2", "area_percent_of_strongest": 2, "kinetic_energy_and_motion": "O 86%; turns GaO₄ groups"}, {"frequency_cm-1": 431, "symmetry": "A1", "area_percent_of_strongest": 6, "kinetic_energy_and_motion": "O 60%, Sc 34%"}, {"frequency_cm-1": 434, "symmetry": "B1", "area_percent_of_strongest": 33, "kinetic_energy_and_motion": "O 92%; turns GaO₄ groups"}, {"frequency_cm-1": 454, "symmetry": "B1", "area_percent_of_strongest": 34, "kinetic_energy_and_motion": "O 88%; stretches Sc–O"}, {"frequency_cm-1": 461, "symmetry": "B2", "area_percent_of_strongest": 37, "kinetic_energy_and_motion": "O 96%; stretches Sc–O"}, {"frequency_cm-1": 463, "symmetry": "A1", "area_percent_of_strongest": 100, "kinetic_energy_and_motion": "O 81%, Sc 18%"}, {"frequency_cm-1": 473, "symmetry": "A2", "area_percent_of_strongest": 13, "kinetic_energy_and_motion": "O 89%"}, {"frequency_cm-1": 494, "symmetry": "B2", "area_percent_of_strongest": 14, "kinetic_energy_and_motion": "O 60%, Sc 25%"}, {"frequency_cm-1": 516, "symmetry": "B1", "area_percent_of_strongest": 2, "kinetic_energy_and_motion": "O 88%"}, {"frequency_cm-1": 555, "symmetry": "B2", "area_percent_of_strongest": "<1", "kinetic_energy_and_motion": "O 94%"}, {"frequency_cm-1": 593, "symmetry": "A1", "area_percent_of_strongest": 5, "kinetic_energy_and_motion": "O 88%; stretches Ga–O antisymmetrically"}, {"frequency_cm-1": 600, "symmetry": "A2", "area_percent_of_strongest": 63, "kinetic_energy_and_motion": "O 93%"}, {"frequency_cm-1": 607, "symmetry": "B2", "area_percent_of_strongest": 2, "kinetic_energy_and_motion": "O 91%; stretches Ga–O antisymmetrically"}, {"frequency_cm-1": 629, "symmetry": "A1", "area_percent_of_strongest": 10, "kinetic_energy_and_motion": "O 86%"}, {"frequency_cm-1": 634, "symmetry": "B2", "area_percent_of_strongest": 7, "kinetic_energy_and_motion": "O 93%; stretches Sc–O"}, {"frequency_cm-1": 639, "symmetry": "B1", "area_percent_of_strongest": 7, "kinetic_energy_and_motion": "O 92%"}, {"frequency_cm-1": 648, "symmetry": "A2", "area_percent_of_strongest": 2, "kinetic_energy_and_motion": "O 93%; stretches Sc–O"}, {"frequency_cm-1": 656, "symmetry": "A1", "area_percent_of_strongest": 44, "kinetic_energy_and_motion": "O 94%; stretches Ga–O"}, {"frequency_cm-1": 677, "symmetry": "B2", "area_percent_of_strongest": 10, "kinetic_energy_and_motion": "O 99%; stretches Ga–O"}, {"frequency_cm-1": 687, "symmetry": "A1", "area_percent_of_strongest": 21, "kinetic_energy_and_motion": "O 91%; stretches Ga–O"}, {"frequency_cm-1": 718, "symmetry": "B2", "area_percent_of_strongest": 2, "kinetic_energy_and_motion": "O 91%; stretches Ga–O"}], "optical_modes_by_where_symmetry_allows_them": {"Raman": "13A2", "Raman and infrared": "16A1 + 12B1 + 16B2"}, "mean_electronic_permittivity": 4.38}, "structure": {"cell": {"a": 8.285, "b": 10.42, "c": 5.117}, "sites": [["Sc", "4a", 0, 0.0995, 0], ["Sc", "8b", 0.1929, 0.3967, 0.0573], ["Ga", "4a", 0, 0.3038, 0.5798], ["O", "4a", 0, 0.2844, 0.227], ["O", "4a", 0, 0.4625, 0.7453], ["O", "8b", 0.1617, 0.0236, 0.2779], ["O", "8b", 0.1639, 0.2288, 0.7737]], "relaxed_in": "r²SCAN", "starting_structure": "a calculated one from the Alexandria database"}, "ground_state": {"method": "r²SCAN", "program": "dft", "energy_above_hull_meV_per_atom": 61, "magnetic_order": "none"}, "notes_on_the_results": {"notes": ["The line at 371 cm⁻¹ is 65% as strong as the strongest, so the calculation's error could make them change places.", "In the vibration at 463 cm⁻¹, with the largest move of an atom taken as 0.1 Å, the first-order changes of length include 0.00 to +0.07 Å for Ga–O (1.82 to 1.86 Å long, and changing most at 1.86) and −0.07 to +0.07 Å for Sc–O (2.05 to 2.37 Å long, and changing most at 2.12).", "For the three strongest lines, the sites with at least 15% of the kinetic energy are: O3 (36%) and O4 (28%) in the A1 line at 463 cm⁻¹; O3 (78%) in the B1 line at 371 cm⁻¹; Sc2 (54%) and Sc1 (25%) in the A1 line at 218 cm⁻¹. An element's sites are numbered in the structure's order.", "Polar modes are given at their transverse frequencies, with only the Raman area that is scattered within about 15 cm⁻¹ of those. Their longitudinal and oblique waves scatter at other frequencies, up to 753 cm⁻¹, and are left out of the lines, the total and the shares.", "The remaining notes are on the crystal's structure and ground state.", "Another structure of this formula, one from Alexandria in space group R-3, lies 50 meV per atom below the crystal."]}, "run_times": {"this_property": ["r²SCAN DFPT Γ-point phonons, permittivity and Born charges with their ground state (20 atoms, 48 k-points, further k-points of its own for the field's response): 41 s on 16 vCPUs (AMD EPYC).", "r²SCAN DFPT Raman tensors and χ⁽²⁾ with their ground state (20 atoms, 3×3×3 k-mesh, 36-point k-mesh for the density and further k-points of its own for the field's response): 57 s on 16 vCPUs (AMD EPYC).", "Together these used 26 vCPU-minutes."]}}